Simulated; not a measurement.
{"formula": "SiC", "space_group": "F-43m", "property": "relaxed structure and ground state", "method": {"name": "OFR2", "program": "VASP 6.6.1", "in_general": "The crystal is relaxed with density functional theory in VASP, a plane-wave PAW code, using OFR2, a meta-GGA functional that takes the density's Laplacian in place of the orbitals' kinetic energy, with spin. DFT starts from a learned potential's guess (PET-MAD or PET-OMat) where that lies near the starting structure, and from the starting structure too where the guess goes far. A few collinear magnetic orders are tried wherever a moment survives, and the relaxation keeps the starting symmetry unless such an order lowers it. All this is at 0 K, for perfectly ordered crystals, without zero-point energy, spin–orbit coupling, a Hubbard U or long-range dispersion forces. VASP gives the energies, forces and stresses, and our own optimiser moves the atoms and the cell, with the stress corrected for the finite cutoff. In our tests 14 of 17 magnets with up to four atoms gave a result, for 4 to 38 core-hours each, and most larger ones hadn't after three hours on 16 CPUs. Its stress missed its energy's slope by enough to move the volumes of elemental H, Mn and Fe by 4 to 5%, and its forces on Zr were noisy by up to 0.08 eV/Å. Two elements that it doesn't take here converged in it to energies that seem too low by over 0.1 eV per atom, and a compound could do the same.", "caveats": ["In our tests this functional took one or more elements, which it isn't run on, to energies that seem too low by over 0.1 eV per atom. A compound could do the same."]}, "structure": {"cell": {"a": 4.37}, "sites": [["Si", "4a", 0, 0, 0], ["C", "4c", 0.25, 0.25, 0.25]], "relaxed_in": "OFR2", "starting_structure": "a measured one from the Crystallography Open Database", "before_relaxation": {"space_group": "F-43m", "cell": {"a": 4.358}, "sites": [["Si", "4a", 0, 0, 0], ["C", "4c", 0.25, 0.25, 0.25]]}}, "values": {"volume_Å3_per_atom": 10.43, "density_g_per_cm3": 3.19, "formation_energy_eV_per_atom": -0.258, "band_gap_eV": 1.4, "least_direct_gap_eV": 4.61, "magnetic_order": "none"}, "measured": ["Measured at an unlisted temperature: a = 4.358 Å (Burdick and Owen, Journal of the American Chemical Society, 1918; COD 1011031). Cells that old were often given in kX units, and so may be 0.2% too short. The relaxed volume is 0.8% larger."], "notes_on_the_results": {"notes": ["Relaxed SiC: space group F-43m, 2 atoms in the primitive cell, 10.43 Å³ per atom, 3.19 g/cm³", "Neighbours: Si has 4 C at 1.89 Å [SiC₄ tetrahedron]. C has 4 Si at 1.89 Å. The shortest Si–Si distance is 3.09 Å.", "Formation energy: −0.258 eV per atom, from Si (space group Fd-3m) and graphite (space group P6_3/mmc).", "Magnetism: no moments survive from a start with parallel spins.", "Band gap (OFR2): 1.40 eV, indirect, from Γ to X. The least direct gap is 4.61 eV, at X."]}, "run_times": {"this_calculation": ["VASP, OFR2 single point, 2 runs (2 atoms): 12 s (10×10×10 k-mesh) and 13 s (6×6×6 k-mesh, spin-polarised, light settings) on 4 vCPUs (Intel Xeon).", "The learned potential PET-OMat, finite-difference Hessian to precondition DFT's relaxation (2 atoms): 8 s on 4 vCPUs (AMD EPYC).", "VASP, OFR2 relaxation (2 atoms, 6×6×6 k-mesh, 3 steps): 21 s on 4 vCPUs (Intel Xeon).", "VASP, OFR2 single point with band energies (2 atoms, 432 k-points, bands at 157 k-points): 65 s on 4 vCPUs (Intel Xeon).", "Together these used 7.9 vCPU-minutes."]}}